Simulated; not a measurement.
{"formula": "Zr2PtBe2", "space_group": "P4/mbm", "property": "relaxed structure and formation energy", "method": {"name": "r²SCAN", "program": "dft", "known_error": "On alloys and other crystals with few anions or none in our tests, it missed measured formation enthalpies by 0.05 eV per atom and volumes by 1.5% on average. Its competing phases and elements may have used any of our builds. Put on one zero, their energies agreed within 0.13 meV per atom in nine of ten, but about one magnetic run in fifty ended in another state."}, "notes": ["A learned potential took the relaxation's first steps, and DFT finished it. No distortion of lower symmetry was looked for, except any that an order of spins or orbitals brings, so the crystal may be unstable against one.", "The values with spin–orbit coupling rest on a further run, with no atom moved. All the others leave it out.", "The hull is built from a list of measured and predicted phases of these elements, in the same method. Most of those were relaxed by a learned potential and then loosely by DFT, which in a few left the potential's cell as it was.", "In our tests the cohesive energies of 22 transition metals missed by 0.4 eV per atom on average, and a compound carries its elements' errors in proportion.", "The states at the Fermi level are averaged over about 0.1 eV.", "The formation energy is relative to ω-Zr (lower in r²SCAN than its usual form), fcc Pt and hcp Be.", "Our list of phases has no other structure of this formula, so none was compared."], "structure": {"cell": {"a": 6.41, "c": 3.68}, "sites": [["Zr", "4g", 0.1737, 0.6737, 0], ["Pt", "2b", 0, 0, 0.5], ["Be", "4h", 0.3769, 0.8769, 0.5]], "relaxed_in": "r²SCAN", "before_relaxation": {"source": "a calculated one from the Open Quantum Materials Database", "space_group": "P4/mbm", "cell": {"a": 6.418, "c": 3.697}, "sites": [["Zr", "4g", 0.1737, 0.6737, 0], ["Pt", "2b", 0, 0, 0.5], ["Be", "4h", 0.3772, 0.8772, 0.5]]}}, "values": {"formation_energy_eV_per_atom": -0.652, "energy_above_hull_meV_per_atom": 0, "cohesive_energy_eV_per_atom": 5.58, "band_gap_eV": 0.0, "states_at_fermi_level_per_eV_per_atom": 0.61, "unenhanced_sommerfeld_coefficient_mJ_per_K2_per_mol_of_atoms": 1.44, "density_g_per_cm3": 8.69, "volume_Å3_per_atom": 15.12, "magnetic_order": "none", "formation_energy_with_spin_orbit_eV_per_atom": -0.656, "band_gap_with_spin_orbit_eV": 0.0, "states_at_fermi_level_with_spin_orbit_per_eV_per_atom": 0.56, "dimensions_of_bonding": 3, "is_polar": false, "nearest_neighbours_Å": {"Be–Be": 2.23, "Pt–Be": 2.54, "Zr–Be": 2.6}, "neighbours": {"Zr": "6 Be (2 at 2.60 and 4 at 2.67 Å), 4 Pt at 3.00 Å and 5 Zr (1 at 3.15 and 4 at 3.35 Å)", "Pt": "4 Be at 2.54 Å and 8 Zr at 3.00 Å [distorted cuboctahedron]", "Be": "1 Be at 2.23 Å, 2 Pt at 2.54 Å and 6 Zr (2 at 2.60 and 4 at 2.67 Å)"}, "shortest_distances_of_other_pairs_Å": {"Pt–Pt": 3.68}, "lowest_mixture_of_other_formulas": [{"formula": "ZrBe5", "space_group": "P6/mmm", "share_of_atoms": 0.4, "formation_energy_eV_per_atom": -0.262, "structure_is_from": "the Materials Project"}, {"formula": "Zr2Pt", "space_group": "I4/mcm", "share_of_atoms": 0.4, "formation_energy_eV_per_atom": -0.825, "structure_is_by_analogy": true}, {"formula": "ZrPtBe", "space_group": "Pnma", "share_of_atoms": 0.2, "formation_energy_eV_per_atom": -0.909, "structure_is_from": "OQMD"}], "energy_above_that_mixture_meV_per_atom": -35}, "notes_on_the_results": {"notes": ["The relaxed crystal is itself among the listed phases, one from OQMD.", "No lower state came from starting with parallel or opposed spins."]}, "run_times": {"relaxation_and_ground_state": ["The learned potential PET-MAD, first guess at the structure, which DFT may not use (10 atoms): 12 s on 4 vCPUs (AMD EPYC).", "r²SCAN single point, 10 runs: from 6 s (10 atoms, 216 k-points, light settings) to 38 s (10 atoms, 216 k-points, spin-polarised, light settings) on 4 vCPUs (Intel Xeon), summing to 2.8 min.", "r²SCAN single point (20 atoms, 108 k-points, spin-polarised, light settings): 27 s on 16 vCPUs (Intel Xeon).", "r²SCAN relaxation (10 atoms, 224 k-points, 5 steps): 20 s on 4 vCPUs (Intel Xeon).", "r²SCAN single point with band energies (10 atoms, 300 k-points, bands at 160 k-points): 8 s on 16 vCPUs (Intel Xeon).", "r²SCAN single point with density of states (10 atoms, 128 k-points, 1,024-point k-mesh for the density of states): 16 s on 4 vCPUs (Intel Xeon).", "r²SCAN+SOC single point with density of states (10 atoms, 128 k-points, 1,024-point k-mesh for the density of states): 27 s on 16 vCPUs (AMD EPYC).", "Together these used 31 vCPU-minutes."]}}